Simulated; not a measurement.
{"formula": "Sc3Pd4Al4", "space_group": "Immm", "property": "relaxed structure and formation energy", "method": {"name": "r²SCAN", "program": "dft", "known_error": "On alloys and other crystals with few anions or none in our tests, it missed measured formation enthalpies by 0.05 eV per atom and volumes by 1.5% on average. Its competing phases and elements may have used any of our builds. Put on one zero, their energies agreed within 0.13 meV per atom in nine of ten, but about one magnetic run in fifty ended in another state."}, "notes": ["A learned potential took the relaxation's first steps, and DFT finished it. No distortion of lower symmetry was looked for, except any that an order of spins or orbitals brings, so the crystal may be unstable against one.", "The hull is built from a list of measured and predicted phases of these elements, in the same method. Most of those were relaxed by a learned potential and then loosely by DFT, which in a few left the potential's cell as it was.", "In our tests the cohesive energies of 22 transition metals missed by 0.4 eV per atom on average, and a compound carries its elements' errors in proportion.", "The states at the Fermi level are averaged over about 0.1 eV.", "A label such as Sc1 counts that element's sites, in the structure's order.", "The formation energy is relative to hcp Sc (ferromagnetic in r²SCAN, unlike the real metal; the moments lower that metal by about 40 meV per Sc atom), fcc Pd (ferromagnetic in r²SCAN, unlike the real metal; the moments lower that metal by about 10 meV per Pd atom) and fcc Al.", "Our list of phases has no other structure of this formula, so none was compared."], "values": {"formation_energy_eV_per_atom": -0.81, "energy_above_hull_meV_per_atom": 90, "cohesive_energy_eV_per_atom": 4.71, "band_gap_eV": 0.0, "states_at_fermi_level_per_eV_per_atom": 0.71, "unenhanced_sommerfeld_coefficient_mJ_per_K2_per_mol_of_atoms": 1.66, "density_g_per_cm3": 5.78, "volume_Å3_per_atom": 17.45, "magnetic_order": "none", "dimensions_of_bonding": 3, "is_polar": false, "nearest_neighbours_Å": {"Pd–Al": 2.51, "Sc–Pd": 2.89}, "neighbours": {"Sc1": "6 Pd (2 at 2.89 and 4 at 2.92 Å) [octahedron]", "Sc2": "6 Pd (4 at 2.94 and 2 at 3.07 Å), 6 Al (4 at 3.00 and 2 at 3.10 Å) and 1 Sc at 3.25 Å", "Pd1": "2 Al at 2.51 Å, 1 Pd at 2.74 Å and 6 Sc (2 at 2.92 and 4 at 2.94 Å)", "Pd2": "6 Al (4 at 2.51 and 2 at 2.56 Å) and 3 Sc (1 at 2.89 and 2 at 3.07 Å)", "Al": "4 Pd (3 at 2.51 and 1 at 2.56 Å), 3 Al (1 at 2.79 and 2 at 2.92 Å) and 3 Sc (2 at 3.00 and 1 at 3.10 Å)"}, "lowest_mixture_of_other_formulas": [{"formula": "ScPdAl", "space_group": "Pnma", "share_of_atoms": 0.818, "formation_energy_eV_per_atom": -0.893, "structure_is_by_analogy": true}, {"formula": "PdAl", "space_group": "P2_13", "share_of_atoms": 0.182, "formation_energy_eV_per_atom": -0.926, "structure_is_from": "the Materials Project"}], "energy_above_that_mixture_meV_per_atom": 90}, "structure": {"cell": {"a": 4.069, "b": 6.918, "c": 13.634}, "sites": [["Sc", "2a", 0, 0, 0], ["Sc", "4j", 0.5, 0, 0.3806], ["Pd", "4h", 0, 0.198, 0.5], ["Pd", "4i", 0, 0, 0.212], ["Al", "8l", 0, 0.2982, 0.3228]], "relaxed_in": "r²SCAN", "before_relaxation": {"source": "a guess, made by putting other elements into a known structure and scaling its cell", "space_group": "Immm", "cell": {"a": 4.117, "b": 7.032, "c": 13.793}, "sites": [["Sc", "2a", 0, 0, 0], ["Sc", "4j", 0.5, 0, 0.3808], ["Pd", "4h", 0, 0.213, 0.5], ["Pd", "4i", 0, 0, 0.2176], ["Al", "8l", 0, 0.3068, 0.3197]]}}, "notes_on_the_results": {"notes": ["No lower state came from starting with parallel or opposed spins."]}, "run_times": {"relaxation_and_ground_state": ["The learned potential PET-MAD, first guess at the structure, which DFT may not use (11 atoms): 16 s on 4 vCPUs (AMD EPYC).", "r²SCAN single point, 9 runs (11 atoms): from 9 s (160 k-points, light settings) to 26 s (160 k-points, spin-polarised, light settings) on 4 vCPUs (AMD EPYC), summing to 2.9 min.", "r²SCAN single point, 3 runs (22 atoms, spin-polarised, light settings): from 13 s (80 k-points) to 19 s (120 k-points) on 16 vCPUs (AMD EPYC), summing to 50 s.", "r²SCAN relaxation (11 atoms, 192 k-points, 6 steps): 10 s on 16 vCPUs (AMD EPYC).", "r²SCAN single point with band energies (11 atoms, 240 k-points, bands at 193 k-points): 10 s on 16 vCPUs (AMD EPYC).", "Together these used 31 vCPU-minutes."]}}